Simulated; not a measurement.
{"material": "amorphous Ti₁O₁.₂₂N₀.₅₂ on GaN", "family": "amorphous insulators on GaN and silicon carbide", "design": {"channel": "GaN", "host": "Ti", "guest": null, "share": 0.1, "nitrogen": 0.3}, "what": "one periodic stack of amorphous Ti₁O₁.₂₂N₀.₅₂ and GaN(0001), with two interfaces", "formula": "Ga120Ti42H18N144O57", "method": "Quenched from the melt with the learned potential PET-MAD, and partly relaxed in r²SCAN with the channel's inner planes held. The barriers use this stack's line-up, HSE06 edges for the channel, and dielectric-dependent PBE0 edges for the vibrating glass. The channel is two mirrored halves, whose backs are capped with hydrogen and face each other across a gap.", "check_against_measurements": {"summary": "Barriers for holes were compared with 18 photoemission values from three groups, mostly of simple oxides on GaN. A change of insulator within one group's values was 0.63 eV off, against 1.03 eV for predicting no change, but among the metal oxides alone it was hardly better than predicting no change. Barriers for electrons failed the same check (1.6 eV off, no better than no change), and oxynitrides, the interface's own dipole and the other properties are unchecked.", "properties": {"barrier for holes": {"bar": "missed, with an error in a change of 0.63 eV, where 0.5 was allowed and predicting no change gives 1.03", "least_change_taken_as_resolved": "0.65 eV"}}, "failed": {"barrier for electrons": "an error in a change of 1.63 eV, against a bar of 0.50 and 1.60 for predicting no change"}}, "known_limit": "Against 12 measured cases on GaN and SiC, ten of this method's conduction edges were within about 0.8 eV, as often high as low. MgO's was about 3 eV too low, and that of an oxide of Al and Ti 1.5 eV too high. So a change in the barrier for electrons between insulators was no better than predicting none.", "caveats": ["By our own rule, a cell is partly crystallised if its cations' strongest Bragg peak is over half a perfect crystal's. Glassy ones have 0.15 to 0.4 of it, and some lie between.", "The hybrid's gaps of these glasses can miss those of real films by about 2 eV either way. Silica's is 9.9 eV against a measured 8.9 (Afanas'ev and Stesmans, 2000), and MgO's barriers on GaN are 2.3 eV for holes and 0.1 for electrons, against a measured 1.2 and 2.8 (Supardan and colleagues, 2019)."], "against_photoemission": "This very pair wasn't compared. In the check's TiO₂ on GaN, the insulator's conduction edge over the channel's valence edge is 0.53 eV above one group's measured value, and the barrier for holes is 0.34 eV above one group's measured value. Nitrogen moves the valence edge, and this design may miss by another amount.", "quench_ps": 14.1, "partly_crystallised": false, "strongest_bragg_peak_of_the_cations": 0.331, "barriers_ev": {"electrons": 0.092, "holes": -0.161}, "r2scan_gap_at_one_k_point_ev": 2.176, "largest_force_left_ev_angstrom": 0.117, "structure_from_learned_potential": {"lattice_angstrom": [[9.567, 5.524, 0.0], [-9.567, 5.524, 0.0], [0.0, 0.0, 44.935]], "sites_fractional": [["Ga", 0.0012, 0.4984, 0.6227], ["Ga", 0.1675, 0.8378, 0.6252], ["Ga", 0.9986, 0.0019, 0.6241], ["Ga", 0.1664, 0.3353, 0.6265], ["Ga", 0.3377, 0.6703, 0.6249], ["Ga", 0.3335, 0.17, 0.6249], ["Ga", 0.5002, 0.5011, 0.6242], ["Ga", 0.6694, 0.8409, 0.6219], ["Ga", 0.498, 0.0048, 0.622], ["Ga", 0.6651, 0.3345, 0.622], ["Ga", 0.8378, 0.6709, 0.6245], ["Ga", 0.8356, 0.1695, 0.6269], ["N", 0.1688, 0.6701, 0.6117], ["N", 0.3309, 0.003, 0.6094], ["N", 0.1664, 0.1688, 0.6109], ["N", 0.333, 0.5015, 0.611], ["N", 0.5001, 0.8375, 0.6089], ["N", 0.4987, 0.3345, 0.6091], ["N", 0.6691, 0.6704, 0.6114], ["N", 0.8366, 0.0066, 0.6093], ["N", 0.6699, 0.1687, 0.6105], ["N", 0.8346, 0.5033, 0.6096], ["N", 0.0014, 0.8364, 0.61], ["N", 0.0005, 0.332, 0.6098], ["Ga", 0.1674, 0.6676, 0.5672], ["Ga", 0.3325, 0.0005, 0.5663], ["Ga", 0.1667, 0.1672, 0.5672], ["Ga", 0.3326, 0.4997, 0.5672], ["Ga", 0.4996, 0.8335, 0.566], ["Ga", 0.4992, 0.333, 0.5662], ["Ga", 0.6671, 0.6668, 0.5669], ["Ga", 0.8345, 0.0019, 0.5664], ["Ga", 0.6682, 0.1668, 0.5667], ["Ga", 0.8337, 0.5008, 0.5663], ["Ga", 0.0004, 0.8339, 0.5666], ["Ga", 1.0, 0.3321, 0.5668], ["N", 0.0, 0.5, 0.5524], ["N", 0.1667, 0.8333, 0.5524], ["N", 0.0, 0.0, 0.5524], ["N", 0.1667, 0.3333, 0.5524], ["N", 0.3333, 0.6667, 0.5524], ["N", 0.3333, 0.1667, 0.5524], ["N", 0.5, 0.5, 0.5524], ["N", 0.6667, 0.8333, 0.5524], ["N", 0.5, 0.0, 0.5524], ["N", 0.6667, 0.3333, 0.5524], ["N", 0.8333, 0.6667, 0.5524], ["N", 0.8333, 0.1667, 0.5524], ["Ga", 0.0, 0.5, 0.5088], ["Ga", 0.1667, 0.8333, 0.5088], ["Ga", 0.0, 0.0, 0.5088], ["Ga", 0.1667, 0.3333, 0.5088], ["Ga", 0.3333, 0.6667, 0.5088], ["Ga", 0.3333, 0.1667, 0.5088], ["Ga", 0.5, 0.5, 0.5088], ["Ga", 0.6667, 0.8333, 0.5088], ["Ga", 0.5, 0.0, 0.5088], ["Ga", 0.6667, 0.3333, 0.5088], ["Ga", 0.8333, 0.6667, 0.5088], ["Ga", 0.8333, 0.1667, 0.5088], ["N", 0.1667, 0.6667, 0.4946], ["N", 0.3333, 1.0, 0.4946], ["N", 0.1667, 0.1667, 0.4946], ["N", 0.3333, 0.5, 0.4946], ["N", 0.5, 0.8333, 0.4946], ["N", 0.5, 0.3333, 0.4946], ["N", 0.6667, 0.6667, 0.4946], ["N", 0.8333, 1.0, 0.4946], ["N", 0.6667, 0.1667, 0.4946], ["N", 0.8333, 0.5, 0.4946], ["N", 0.0, 0.8333, 0.4946], ["N", 1.0, 0.3333, 0.4946], ["Ga", 0.1667, 0.6667, 0.451], ["Ga", 0.3333, 1.0, 0.451], ["Ga", 0.1667, 0.1667, 0.451], ["Ga", 0.3333, 0.5, 0.451], ["Ga", 0.5, 0.8333, 0.451], ["Ga", 0.5, 0.3333, 0.451], ["Ga", 0.6667, 0.6667, 0.451], ["Ga", 0.8333, 1.0, 0.451], ["Ga", 0.6667, 0.1667, 0.451], ["Ga", 0.8333, 0.5, 0.451], ["Ga", 0.0, 0.8333, 0.451], ["Ga", 1.0, 0.3333, 0.451], ["N", 0.0, 0.5, 0.4368], ["N", 0.1667, 0.8333, 0.4368], ["N", 0.0, 0.0, 0.4368], ["N", 0.1667, 0.3333, 0.4368], ["N", 0.3333, 0.6667, 0.4368], ["N", 0.3333, 0.1667, 0.4368], ["N", 0.5, 0.5, 0.4368], ["N", 0.6667, 0.8333, 0.4368], ["N", 0.5, 0.0, 0.4368], ["N", 0.6667, 0.3333, 0.4368], ["N", 0.8333, 0.6667, 0.4368], ["N", 0.8333, 0.1667, 0.4368], ["Ga", 0.0, 0.5, 0.3932], ["Ga", 0.1667, 0.8333, 0.3932], ["Ga", 0.0, 0.0, 0.3932], ["Ga", 0.1667, 0.3333, 0.3932], ["Ga", 0.3333, 0.6667, 0.3932], ["Ga", 0.3333, 0.1667, 0.3932], ["Ga", 0.5, 0.5, 0.3932], ["Ga", 0.6667, 0.8333, 0.3932], ["Ga", 0.5, 0.0, 0.3932], ["Ga", 0.6667, 0.3333, 0.3932], ["Ga", 0.8333, 0.6667, 0.3932], ["Ga", 0.8333, 0.1667, 0.3932], ["N", 0.1667, 0.6667, 0.379], ["N", 0.3333, 1.0, 0.379], ["N", 0.1667, 0.1667, 0.379], ["N", 0.3333, 0.5, 0.379], ["N", 0.5, 0.8333, 0.379], ["N", 0.5, 0.3333, 0.379], ["N", 0.6667, 0.6667, 0.379], ["N", 0.8333, 1.0, 0.379], ["N", 0.6667, 0.1667, 0.379], ["N", 0.8333, 0.5, 0.379], ["N", 0.0, 0.8333, 0.379], ["N", 1.0, 0.3333, 0.379], ["H", 0.3333, 1.0, 0.3563], ["H", 0.1667, 0.1667, 0.3563], ["H", 0.3333, 0.5, 0.3563], ["H", 0.5, 0.8333, 0.3563], ["H", 0.6667, 0.6667, 0.3563], ["H", 0.6667, 0.1667, 0.3563], ["H", 0.8333, 0.5, 0.3563], ["H", 0.0, 0.8333, 0.3563], ["H", 1.0, 0.3333, 0.3563], ["Ga", 0.9967, 0.4983, 0.0015], ["Ga", 0.165, 0.8314, 0.0008], ["Ga", 0.9983, 0.9997, 0.997], ["Ga", 0.1673, 0.3328, 0.0045], ["Ga", 0.3297, 0.6629, 0.0022], ["Ga", 0.3297, 0.1621, 0.9999], ["Ga", 0.4989, 0.4985, 0.9988], ["Ga", 0.665, 0.8301, 0.0011], ["Ga", 0.4998, 0.9999, 0.0025], ["Ga", 0.6608, 0.3318, 0.9995], ["Ga", 0.8291, 0.6649, 0.9962], ["Ga", 0.8305, 0.1691, 0.0005], ["N", 0.163, 0.6646, 0.0149], ["N", 0.3317, 0.9972, 0.0151], ["N", 0.1629, 0.1607, 0.0143], ["N", 0.3373, 0.5007, 0.0161], ["N", 0.4997, 0.8331, 0.015], ["N", 0.4954, 0.3316, 0.0142], ["N", 0.6662, 0.6639, 0.0139], ["N", 0.8322, 0.0003, 0.0129], ["N", 0.6635, 0.1677, 0.0152], ["N", 0.8284, 0.4993, 0.0132], ["N", 0.9955, 0.8312, 0.0124], ["N", 0.9972, 0.3332, 0.0159], ["Ga", 0.1662, 0.6665, 0.0582], ["Ga", 0.3331, 0.9999, 0.0582], ["Ga", 0.166, 0.1646, 0.0578], ["Ga", 0.3352, 0.5006, 0.0587], ["Ga", 0.5004, 0.8334, 0.0583], ["Ga", 0.4994, 0.3334, 0.0575], ["Ga", 0.6668, 0.6656, 0.0573], ["Ga", 0.834, 0.0004, 0.0571], ["Ga", 0.6666, 0.1674, 0.0582], ["Ga", 0.8322, 0.5003, 0.0572], ["Ga", 0.9986, 0.8329, 0.0567], ["Ga", 0.9992, 0.3335, 0.0587], ["N", 0.0, 0.5, 0.072], ["N", 0.1667, 0.8333, 0.072], ["N", 0.0, 0.0, 0.072], ["N", 0.1667, 0.3333, 0.072], ["N", 0.3333, 0.6667, 0.072], ["N", 0.3333, 0.1667, 0.072], ["N", 0.5, 0.5, 0.072], ["N", 0.6667, 0.8333, 0.072], ["N", 0.5, 0.0, 0.072], ["N", 0.6667, 0.3333, 0.072], ["N", 0.8333, 0.6667, 0.072], ["N", 0.8333, 0.1667, 0.072], ["Ga", 0.0, 0.5, 0.1156], ["Ga", 0.1667, 0.8333, 0.1156], ["Ga", 0.0, 0.0, 0.1156], ["Ga", 0.1667, 0.3333, 0.1156], ["Ga", 0.3333, 0.6667, 0.1156], ["Ga", 0.3333, 0.1667, 0.1156], ["Ga", 0.5, 0.5, 0.1156], ["Ga", 0.6667, 0.8333, 0.1156], ["Ga", 0.5, 0.0, 0.1156], ["Ga", 0.6667, 0.3333, 0.1156], ["Ga", 0.8333, 0.6667, 0.1156], ["Ga", 0.8333, 0.1667, 0.1156], ["N", 0.1667, 0.6667, 0.1298], ["N", 0.3333, 1.0, 0.1298], ["N", 0.1667, 0.1667, 0.1298], ["N", 0.3333, 0.5, 0.1298], ["N", 0.5, 0.8333, 0.1298], ["N", 0.5, 0.3333, 0.1298], ["N", 0.6667, 0.6667, 0.1298], ["N", 0.8333, 1.0, 0.1298], ["N", 0.6667, 0.1667, 0.1298], ["N", 0.8333, 0.5, 0.1298], ["N", 0.0, 0.8333, 0.1298], ["N", 1.0, 0.3333, 0.1298], ["Ga", 0.1667, 0.6667, 0.1734], ["Ga", 0.3333, 1.0, 0.1734], ["Ga", 0.1667, 0.1667, 0.1734], ["Ga", 0.3333, 0.5, 0.1734], ["Ga", 0.5, 0.8333, 0.1734], ["Ga", 0.5, 0.3333, 0.1734], ["Ga", 0.6667, 0.6667, 0.1734], ["Ga", 0.8333, 1.0, 0.1734], ["Ga", 0.6667, 0.1667, 0.1734], ["Ga", 0.8333, 0.5, 0.1734], ["Ga", 0.0, 0.8333, 0.1734], ["Ga", 1.0, 0.3333, 0.1734], ["N", 0.0, 0.5, 0.1876], ["N", 0.1667, 0.8333, 0.1876], ["N", 0.0, 0.0, 0.1876], ["N", 0.1667, 0.3333, 0.1876], ["N", 0.3333, 0.6667, 0.1876], ["N", 0.3333, 0.1667, 0.1876], ["N", 0.5, 0.5, 0.1876], ["N", 0.6667, 0.8333, 0.1876], ["N", 0.5, 0.0, 0.1876], ["N", 0.6667, 0.3333, 0.1876], ["N", 0.8333, 0.6667, 0.1876], ["N", 0.8333, 0.1667, 0.1876], ["Ga", 0.0, 0.5, 0.2312], ["Ga", 0.1667, 0.8333, 0.2312], ["Ga", 0.0, 0.0, 0.2312], ["Ga", 0.1667, 0.3333, 0.2312], ["Ga", 0.3333, 0.6667, 0.2312], ["Ga", 0.3333, 0.1667, 0.2312], ["Ga", 0.5, 0.5, 0.2312], ["Ga", 0.6667, 0.8333, 0.2312], ["Ga", 0.5, 0.0, 0.2312], ["Ga", 0.6667, 0.3333, 0.2312], ["Ga", 0.8333, 0.6667, 0.2312], ["Ga", 0.8333, 0.1667, 0.2312], ["N", 0.1667, 0.6667, 0.2454], ["N", 0.3333, 1.0, 0.2454], ["N", 0.1667, 0.1667, 0.2454], ["N", 0.3333, 0.5, 0.2454], ["N", 0.5, 0.8333, 0.2454], ["N", 0.5, 0.3333, 0.2454], ["N", 0.6667, 0.6667, 0.2454], ["N", 0.8333, 1.0, 0.2454], ["N", 0.6667, 0.1667, 0.2454], ["N", 0.8333, 0.5, 0.2454], ["N", 0.0, 0.8333, 0.2454], ["N", 1.0, 0.3333, 0.2454], ["H", 0.3333, 1.0, 0.2681], ["H", 0.1667, 0.1667, 0.2681], ["H", 0.3333, 0.5, 0.2681], ["H", 0.5, 0.8333, 0.2681], ["H", 0.6667, 0.6667, 0.2681], ["H", 0.6667, 0.1667, 0.2681], ["H", 0.8333, 0.5, 0.2681], ["H", 0.0, 0.8333, 0.2681], ["H", 1.0, 0.3333, 0.2681], ["O", 0.5122, 0.0009, 0.9594], ["O", 0.1388, 0.2888, 0.8417], ["O", 0.6765, 0.8903, 0.6617], ["Ti", 0.3297, 0.023, 0.6899], ["Ti", 0.1832, 0.9888, 0.8078], ["Ti", 0.3211, 0.9752, 0.939], ["N", 0.9993, 0.4166, 0.8673], ["N", 0.6395, 0.902, 0.7167], ["Ti", 0.9881, 0.3401, 0.8236], ["O", 0.6678, 0.3498, 0.663], ["N", 0.1588, 0.4623, 0.9151], ["O", 0.6848, 0.3677, 0.8491], ["Ti", 0.7647, 0.8289, 0.7504], ["Ti", 0.1572, 0.571, 0.8809], ["N", 0.1712, 0.3592, 0.9639], ["N", 0.258, 0.9868, 0.9016], ["O", 0.1628, 0.0136, 0.7085], ["Ti", 0.1778, 0.6856, 0.8115], ["O", 0.3552, 0.8134, 0.8111], ["N", 0.3379, 0.1432, 0.9579], ["O", 0.7052, 0.5506, 0.8138], ["O", 0.0652, 0.1001, 0.8789], ["O", 0.6639, 0.1917, 0.8069], ["N", 0.8575, 0.8629, 0.84], ["Ti", 0.987, 0.0711, 0.8397], ["O", 0.3414, 0.4318, 0.7832], ["O", 0.1774, 0.7195, 0.8544], ["Ti", 0.4527, 0.2994, 0.9366], ["Ti", 0.8224, 0.9972, 0.6909], ["Ti", 0.4848, 0.8563, 0.7418], ["O", 0.5051, 0.4824, 0.6648], ["O", 0.9689, 0.9766, 0.6654], ["O", 0.1413, 0.6482, 0.7675], ["Ti", 0.1578, 0.3104, 0.8881], ["N", 0.5036, 0.4928, 0.9547], ["O", 0.1811, 0.8396, 0.9596], ["Ti", 0.4911, 0.6519, 0.8683], ["Ti", 0.877, 0.739, 0.8132], ["Ti", 0.8301, 0.4883, 0.6801], ["N", 0.3634, 0.0746, 0.7918], ["O", 0.9116, 0.4674, 0.8216], ["N", 0.8135, 0.6553, 0.9525], ["Ti", 0.0199, 0.3371, 0.9431], ["Ti", 0.7491, 0.1301, 0.7743], ["Ti", 0.5053, 0.162, 0.7583], ["N", 0.5816, 0.3578, 0.7728], ["N", 0.8238, 0.2051, 0.9596], ["N", 0.0716, 0.786, 0.8032], ["O", 0.4973, 0.2226, 0.9057], ["O", 0.9227, 0.2791, 0.7859], ["N", 0.3408, 0.1786, 0.6676], ["N", 0.3421, 0.6646, 0.9605], ["O", 0.8481, 0.1657, 0.6691], ["Ti", 0.0153, 0.3296, 0.6926], ["Ti", 0.185, 0.1989, 0.6934], ["O", 0.9906, 0.9992, 0.9555], ["O", 0.9852, 0.8472, 0.8995], ["Ti", 0.6554, 0.6578, 0.9352], ["N", 0.5361, 0.9933, 0.7717], ["N", 0.2976, 0.5305, 0.8661], ["O", 0.4439, 0.1524, 0.7197], ["O", 0.8269, 0.4677, 0.9072], ["Ti", 0.9611, 0.0037, 0.9169], ["Ti", 0.6692, 0.1745, 0.9405], ["O", 0.858, 0.5175, 0.7705], ["Ti", 0.2912, 0.4475, 0.8247], ["Ti", 0.8625, 0.4744, 0.8654], ["Ti", 0.5046, 0.8635, 0.6812], ["Ti", 0.4928, 0.3545, 0.6894], ["O", 0.9023, 0.6605, 0.8584], ["O", 0.2018, 0.9864, 0.8482], ["O", 0.1248, 0.4282, 0.7281], ["O", 0.4748, 0.0019, 0.6635], ["O", 0.6091, 0.6534, 0.7617], ["O", 0.6837, 0.1066, 0.9041], ["Ti", 0.1316, 0.8372, 0.8797], ["Ti", 0.547, 0.9735, 0.8809], ["O", 0.8777, 0.1444, 0.8364], ["Ti", 0.0105, 0.8499, 0.6913], ["O", 0.8774, 0.67, 0.6659], ["O", 0.6443, 0.8014, 0.9594], ["O", 0.9731, 0.4621, 0.6631], ["O", 0.0072, 0.7339, 0.7215], ["Ti", 0.7278, 0.3844, 0.8041], ["N", 0.699, 0.2199, 0.7457], ["N", 0.4786, 0.0524, 0.8545], ["O", 0.6725, 0.462, 0.7104], ["O", 0.3827, 0.7026, 0.6649], ["O", 0.3379, 0.326, 0.7124], ["O", 0.0928, 0.6809, 0.9068], ["O", 0.8625, 0.8674, 0.7136], ["O", 0.482, 0.6682, 0.914], ["Ti", 0.5762, 0.4621, 0.8516], ["O", 0.7819, 0.8693, 0.9073], ["O", 0.3793, 0.6687, 0.751], ["O", 0.1681, 0.8688, 0.6665], ["N", 0.4968, 0.5577, 0.8303], ["O", 0.9876, 0.5003, 0.9592], ["O", 0.3855, 0.882, 0.7125], ["Ti", 0.7512, 0.4038, 0.7394], ["O", 0.8885, 0.4276, 0.7127], ["Ti", 0.5345, 0.5064, 0.7852], ["Ti", 0.9383, 0.5988, 0.9334], ["Ti", 0.4836, 0.8, 0.9407], ["O", 0.4092, 0.2967, 0.8537], ["O", 0.416, 0.8774, 0.911], ["Ti", 0.9994, 0.6983, 0.7611], ["Ti", 0.468, 0.0076, 0.8104], ["O", 0.7829, 0.9789, 0.7701], ["O", 0.0818, 0.0743, 0.8051], ["O", 0.9984, 0.1987, 0.9158], ["O", 0.5621, 0.8366, 0.8614], ["O", 0.6278, 0.3093, 0.9578], ["O", 0.3077, 0.3337, 0.9114], ["Ti", 0.2157, 0.5223, 0.7605], ["Ti", 0.3791, 0.1275, 0.8717], ["N", 0.1493, 0.3252, 0.6688], ["Ti", 0.3162, 0.4929, 0.9394], ["Ti", 0.8197, 0.7667, 0.8758], ["N", 0.8772, 0.7773, 0.7729], ["N", 0.1712, 0.5033, 0.8083], ["O", 0.9953, 0.1579, 0.7101], ["N", 0.635, 0.5958, 0.8841]]}, "structure_after_r2scan": {"lattice_angstrom": [[9.567, 5.524, 0.0], [-9.567, 5.524, 0.0], [0.0, 0.0, 44.935]], "sites_fractional": [["Ga", 0.0011, 0.4971, 0.6228], ["Ga", 0.1678, 0.8369, 0.6254], ["Ga", 0.9991, 0.0006, 0.6245], ["Ga", 0.1662, 0.3337, 0.6265], ["Ga", 0.3378, 0.6693, 0.6248], ["Ga", 0.334, 0.1691, 0.6251], ["Ga", 0.5003, 0.4998, 0.6246], ["Ga", 0.6695, 0.84, 0.6221], ["Ga", 0.4981, 0.0039, 0.622], ["Ga", 0.6653, 0.3335, 0.6221], ["Ga", 0.8384, 0.6698, 0.6245], ["Ga", 0.8358, 0.1682, 0.627], ["N", 0.1688, 0.6691, 0.6116], ["N", 0.3311, 0.002, 0.6094], ["N", 0.1668, 0.1676, 0.6109], ["N", 0.3335, 0.5006, 0.611], ["N", 0.5008, 0.8369, 0.6089], ["N", 0.4991, 0.3339, 0.6091], ["N", 0.6693, 0.6695, 0.6115], ["N", 0.8371, 0.0055, 0.6095], ["N", 0.6702, 0.1679, 0.6105], ["N", 0.8349, 0.5023, 0.6095], ["N", 0.0019, 0.8354, 0.61], ["N", 0.0005, 0.3308, 0.6099], ["Ga", 0.1674, 0.6676, 0.5673], ["Ga", 0.3324, 0.0005, 0.5665], ["Ga", 0.1668, 0.1671, 0.5673], ["Ga", 0.3327, 0.4995, 0.5673], ["Ga", 0.4997, 0.8336, 0.5661], ["Ga", 0.4992, 0.333, 0.5663], ["Ga", 0.6671, 0.6667, 0.5671], ["Ga", 0.8347, 0.0019, 0.5666], ["Ga", 0.6682, 0.1667, 0.5668], ["Ga", 0.8337, 0.5007, 0.5663], ["Ga", 0.0005, 0.8339, 0.5668], ["Ga", 0.0, 0.332, 0.5669], ["N", 0.0, 0.5, 0.5524], ["N", 0.1667, 0.8333, 0.5524], ["N", 0.0, 0.0, 0.5524], ["N", 0.1667, 0.3333, 0.5524], ["N", 0.3333, 0.6667, 0.5524], ["N", 0.3333, 0.1667, 0.5524], ["N", 0.5, 0.5, 0.5524], ["N", 0.6667, 0.8333, 0.5524], ["N", 0.5, 0.0, 0.5524], ["N", 0.6667, 0.3333, 0.5524], ["N", 0.8333, 0.6667, 0.5524], ["N", 0.8333, 0.1667, 0.5524], ["Ga", 0.0, 0.5, 0.5088], ["Ga", 0.1667, 0.8333, 0.5088], ["Ga", 0.0, 0.0, 0.5088], ["Ga", 0.1667, 0.3333, 0.5088], ["Ga", 0.3333, 0.6667, 0.5088], ["Ga", 0.3333, 0.1667, 0.5088], ["Ga", 0.5, 0.5, 0.5088], ["Ga", 0.6667, 0.8333, 0.5088], ["Ga", 0.5, 0.0, 0.5088], ["Ga", 0.6667, 0.3333, 0.5088], ["Ga", 0.8333, 0.6667, 0.5088], ["Ga", 0.8333, 0.1667, 0.5088], ["N", 0.1667, 0.6667, 0.4946], ["N", 0.3333, 1.0, 0.4946], ["N", 0.1667, 0.1667, 0.4946], ["N", 0.3333, 0.5, 0.4946], ["N", 0.5, 0.8333, 0.4946], ["N", 0.5, 0.3333, 0.4946], ["N", 0.6667, 0.6667, 0.4946], ["N", 0.8333, 1.0, 0.4946], ["N", 0.6667, 0.1667, 0.4946], ["N", 0.8333, 0.5, 0.4946], ["N", 0.0, 0.8333, 0.4946], ["N", 1.0, 0.3333, 0.4946], ["Ga", 0.1667, 0.6667, 0.451], ["Ga", 0.3333, 1.0, 0.451], ["Ga", 0.1667, 0.1667, 0.451], ["Ga", 0.3333, 0.5, 0.451], ["Ga", 0.5, 0.8333, 0.451], ["Ga", 0.5, 0.3333, 0.451], ["Ga", 0.6667, 0.6667, 0.451], ["Ga", 0.8333, 1.0, 0.451], ["Ga", 0.6667, 0.1667, 0.451], ["Ga", 0.8333, 0.5, 0.451], ["Ga", 0.0, 0.8333, 0.451], ["Ga", 1.0, 0.3333, 0.451], ["N", 0.0, 0.5, 0.4368], ["N", 0.1667, 0.8333, 0.4368], ["N", 0.0, 0.0, 0.4368], ["N", 0.1667, 0.3333, 0.4368], ["N", 0.3333, 0.6667, 0.4368], ["N", 0.3333, 0.1667, 0.4368], ["N", 0.5, 0.5, 0.4368], ["N", 0.6667, 0.8333, 0.4368], ["N", 0.5, 0.0, 0.4368], ["N", 0.6667, 0.3333, 0.4368], ["N", 0.8333, 0.6667, 0.4368], ["N", 0.8333, 0.1667, 0.4368], ["Ga", 0.0, 0.5, 0.3932], ["Ga", 0.1667, 0.8333, 0.3932], ["Ga", 0.0, 0.0, 0.3932], ["Ga", 0.1667, 0.3333, 0.3932], ["Ga", 0.3333, 0.6667, 0.3932], ["Ga", 0.3333, 0.1667, 0.3932], ["Ga", 0.5, 0.5, 0.3932], ["Ga", 0.6667, 0.8333, 0.3932], ["Ga", 0.5, 0.0, 0.3932], ["Ga", 0.6667, 0.3333, 0.3932], ["Ga", 0.8333, 0.6667, 0.3932], ["Ga", 0.8333, 0.1667, 0.3932], ["N", 0.1667, 0.6667, 0.379], ["N", 0.3333, 1.0, 0.379], ["N", 0.1667, 0.1667, 0.379], ["N", 0.3333, 0.5, 0.379], ["N", 0.5, 0.8333, 0.379], ["N", 0.5, 0.3333, 0.379], ["N", 0.6667, 0.6667, 0.379], ["N", 0.8333, 1.0, 0.379], ["N", 0.6667, 0.1667, 0.379], ["N", 0.8333, 0.5, 0.379], ["N", 0.0, 0.8333, 0.379], ["N", 1.0, 0.3333, 0.379], ["H", 0.3333, 1.0, 0.3563], ["H", 0.1667, 0.1667, 0.3563], ["H", 0.3333, 0.5, 0.3563], ["H", 0.5, 0.8333, 0.3563], ["H", 0.6667, 0.6667, 0.3563], ["H", 0.6667, 0.1667, 0.3563], ["H", 0.8333, 0.5, 0.3563], ["H", 0.0, 0.8333, 0.3563], ["H", 1.0, 0.3333, 0.3563], ["Ga", 0.9976, 0.498, 0.0009], ["Ga", 0.1684, 0.8326, 0.9999], ["Ga", 0.9992, 0.9988, 0.997], ["Ga", 0.1673, 0.3321, 0.0041], ["Ga", 0.3311, 0.663, 0.0016], ["Ga", 0.3302, 0.162, 0.0002], ["Ga", 0.4999, 0.4972, 0.9989], ["Ga", 0.6663, 0.8295, 0.0007], ["Ga", 0.5014, 0.0001, 0.0018], ["Ga", 0.6617, 0.3309, 0.9994], ["Ga", 0.831, 0.6641, 0.9959], ["Ga", 0.8317, 0.1691, 0.9999], ["N", 0.1643, 0.6646, 0.0145], ["N", 0.3338, 0.9975, 0.0151], ["N", 0.1633, 0.1605, 0.0145], ["N", 0.3377, 0.5003, 0.0159], ["N", 0.5009, 0.833, 0.0146], ["N", 0.4968, 0.331, 0.0144], ["N", 0.6677, 0.6637, 0.0137], ["N", 0.833, 0.9999, 0.0128], ["N", 0.6649, 0.1673, 0.015], ["N", 0.8297, 0.4986, 0.0131], ["N", 0.9981, 0.831, 0.0121], ["N", 0.9979, 0.3333, 0.0157], ["Ga", 0.1663, 0.6666, 0.0579], ["Ga", 0.3334, 0.9998, 0.0581], ["Ga", 0.166, 0.1647, 0.0578], ["Ga", 0.3351, 0.5005, 0.0585], ["Ga", 0.5005, 0.8336, 0.058], ["Ga", 0.4996, 0.3334, 0.0576], ["Ga", 0.6671, 0.6656, 0.0572], ["Ga", 0.8339, 0.0004, 0.057], ["Ga", 0.6667, 0.1673, 0.058], ["Ga", 0.8323, 0.5003, 0.057], ["Ga", 0.999, 0.8328, 0.0564], ["Ga", 0.9991, 0.3335, 0.0585], ["N", 0.0, 0.5, 0.072], ["N", 0.1667, 0.8333, 0.072], ["N", 0.0, 0.0, 0.072], ["N", 0.1667, 0.3333, 0.072], ["N", 0.3333, 0.6667, 0.072], ["N", 0.3333, 0.1667, 0.072], ["N", 0.5, 0.5, 0.072], ["N", 0.6667, 0.8333, 0.072], ["N", 0.5, 0.0, 0.072], ["N", 0.6667, 0.3333, 0.072], ["N", 0.8333, 0.6667, 0.072], ["N", 0.8333, 0.1667, 0.072], ["Ga", 0.0, 0.5, 0.1156], ["Ga", 0.1667, 0.8333, 0.1156], ["Ga", 0.0, 0.0, 0.1156], ["Ga", 0.1667, 0.3333, 0.1156], ["Ga", 0.3333, 0.6667, 0.1156], ["Ga", 0.3333, 0.1667, 0.1156], ["Ga", 0.5, 0.5, 0.1156], ["Ga", 0.6667, 0.8333, 0.1156], ["Ga", 0.5, 0.0, 0.1156], ["Ga", 0.6667, 0.3333, 0.1156], ["Ga", 0.8333, 0.6667, 0.1156], ["Ga", 0.8333, 0.1667, 0.1156], ["N", 0.1667, 0.6667, 0.1298], ["N", 0.3333, 1.0, 0.1298], ["N", 0.1667, 0.1667, 0.1298], ["N", 0.3333, 0.5, 0.1298], ["N", 0.5, 0.8333, 0.1298], ["N", 0.5, 0.3333, 0.1298], ["N", 0.6667, 0.6667, 0.1298], ["N", 0.8333, 1.0, 0.1298], ["N", 0.6667, 0.1667, 0.1298], ["N", 0.8333, 0.5, 0.1298], ["N", 0.0, 0.8333, 0.1298], ["N", 1.0, 0.3333, 0.1298], ["Ga", 0.1667, 0.6667, 0.1734], ["Ga", 0.3333, 1.0, 0.1734], ["Ga", 0.1667, 0.1667, 0.1734], ["Ga", 0.3333, 0.5, 0.1734], ["Ga", 0.5, 0.8333, 0.1734], ["Ga", 0.5, 0.3333, 0.1734], ["Ga", 0.6667, 0.6667, 0.1734], ["Ga", 0.8333, 1.0, 0.1734], ["Ga", 0.6667, 0.1667, 0.1734], ["Ga", 0.8333, 0.5, 0.1734], ["Ga", 0.0, 0.8333, 0.1734], ["Ga", 1.0, 0.3333, 0.1734], ["N", 0.0, 0.5, 0.1876], ["N", 0.1667, 0.8333, 0.1876], ["N", 0.0, 0.0, 0.1876], ["N", 0.1667, 0.3333, 0.1876], ["N", 0.3333, 0.6667, 0.1876], ["N", 0.3333, 0.1667, 0.1876], ["N", 0.5, 0.5, 0.1876], ["N", 0.6667, 0.8333, 0.1876], ["N", 0.5, 0.0, 0.1876], ["N", 0.6667, 0.3333, 0.1876], ["N", 0.8333, 0.6667, 0.1876], ["N", 0.8333, 0.1667, 0.1876], ["Ga", 0.0, 0.5, 0.2312], ["Ga", 0.1667, 0.8333, 0.2312], ["Ga", 0.0, 0.0, 0.2312], ["Ga", 0.1667, 0.3333, 0.2312], ["Ga", 0.3333, 0.6667, 0.2312], ["Ga", 0.3333, 0.1667, 0.2312], ["Ga", 0.5, 0.5, 0.2312], ["Ga", 0.6667, 0.8333, 0.2312], ["Ga", 0.5, 0.0, 0.2312], ["Ga", 0.6667, 0.3333, 0.2312], ["Ga", 0.8333, 0.6667, 0.2312], ["Ga", 0.8333, 0.1667, 0.2312], ["N", 0.1667, 0.6667, 0.2454], ["N", 0.3333, 1.0, 0.2454], ["N", 0.1667, 0.1667, 0.2454], ["N", 0.3333, 0.5, 0.2454], ["N", 0.5, 0.8333, 0.2454], ["N", 0.5, 0.3333, 0.2454], ["N", 0.6667, 0.6667, 0.2454], ["N", 0.8333, 1.0, 0.2454], ["N", 0.6667, 0.1667, 0.2454], ["N", 0.8333, 0.5, 0.2454], ["N", 0.0, 0.8333, 0.2454], ["N", 1.0, 0.3333, 0.2454], ["H", 0.3333, 1.0, 0.2681], ["H", 0.1667, 0.1667, 0.2681], ["H", 0.3333, 0.5, 0.2681], ["H", 0.5, 0.8333, 0.2681], ["H", 0.6667, 0.6667, 0.2681], ["H", 0.6667, 0.1667, 0.2681], ["H", 0.8333, 0.5, 0.2681], ["H", 0.0, 0.8333, 0.2681], ["H", 1.0, 0.3333, 0.2681], ["O", 0.5177, 0.0011, 0.9589], ["O", 0.1412, 0.2831, 0.8411], ["O", 0.6748, 0.887, 0.6618], ["Ti", 0.3282, 0.0202, 0.6903], ["Ti", 0.182, 0.9804, 0.8075], ["Ti", 0.3311, 0.983, 0.9377], ["N", 0.9992, 0.4111, 0.8673], ["N", 0.6412, 0.9059, 0.716], ["Ti", 0.9899, 0.3343, 0.8236], ["O", 0.668, 0.3476, 0.663], ["N", 0.1652, 0.4557, 0.9145], ["O", 0.6853, 0.3626, 0.8493], ["Ti", 0.776, 0.8261, 0.7518], ["Ti", 0.1576, 0.5631, 0.8808], ["N", 0.1709, 0.3521, 0.9634], ["N", 0.2514, 0.9705, 0.901], ["O", 0.1628, 0.0088, 0.7088], ["Ti", 0.1851, 0.6817, 0.8109], ["O", 0.3635, 0.8074, 0.8106], ["N", 0.337, 0.1444, 0.9585], ["O", 0.7081, 0.5455, 0.8141], ["O", 0.0741, 0.0959, 0.8787], ["O", 0.6609, 0.1863, 0.8061], ["N", 0.8622, 0.8567, 0.84], ["Ti", 0.9908, 0.0664, 0.8399], ["O", 0.3455, 0.4326, 0.7824], ["O", 0.1811, 0.7114, 0.8541], ["Ti", 0.4561, 0.2943, 0.9371], ["Ti", 0.8179, 0.9936, 0.6916], ["Ti", 0.4866, 0.8507, 0.7416], ["O", 0.5022, 0.4773, 0.665], ["O", 0.9743, 0.9774, 0.6656], ["O", 0.1498, 0.6473, 0.7671], ["Ti", 0.1686, 0.3034, 0.8881], ["N", 0.5036, 0.4892, 0.9551], ["O", 0.1977, 0.8445, 0.9592], ["Ti", 0.494, 0.6465, 0.8684], ["Ti", 0.8794, 0.7301, 0.814], ["Ti", 0.8288, 0.4849, 0.6802], ["N", 0.3627, 0.0674, 0.7917], ["O", 0.9099, 0.4585, 0.8217], ["N", 0.8134, 0.6501, 0.9522], ["Ti", 0.0208, 0.3299, 0.942], ["Ti", 0.7488, 0.1255, 0.7734], ["Ti", 0.5058, 0.1589, 0.7584], ["N", 0.5834, 0.355, 0.7729], ["N", 0.8264, 0.2027, 0.9587], ["N", 0.0745, 0.7763, 0.8035], ["O", 0.4903, 0.1912, 0.909], ["O", 0.9203, 0.2736, 0.7863], ["N", 0.3401, 0.1748, 0.6676], ["N", 0.3441, 0.6599, 0.96], ["O", 0.8464, 0.1628, 0.6689], ["Ti", 0.0143, 0.3259, 0.6924], ["Ti", 0.1797, 0.1917, 0.6938], ["O", 0.9902, 0.9941, 0.9557], ["O", 0.9832, 0.8394, 0.8998], ["Ti", 0.6541, 0.6504, 0.9356], ["N", 0.5389, 0.9912, 0.7712], ["N", 0.3005, 0.5238, 0.8656], ["O", 0.4427, 0.1497, 0.7199], ["O", 0.8204, 0.4543, 0.9073], ["Ti", 0.9659, 0.9998, 0.9168], ["Ti", 0.6714, 0.1728, 0.9393], ["O", 0.8614, 0.5143, 0.7706], ["Ti", 0.2926, 0.4417, 0.8245], ["Ti", 0.8641, 0.469, 0.8655], ["Ti", 0.5037, 0.8631, 0.6807], ["Ti", 0.489, 0.3505, 0.6899], ["O", 0.9069, 0.657, 0.8586], ["O", 0.2056, 0.9775, 0.8477], ["O", 0.1253, 0.4227, 0.7278], ["O", 0.4738, 0.0004, 0.6633], ["O", 0.6151, 0.6556, 0.7626], ["O", 0.6937, 0.1086, 0.9032], ["Ti", 0.1253, 0.8231, 0.8786], ["Ti", 0.5582, 0.9714, 0.8803], ["O", 0.8808, 0.1392, 0.8368], ["Ti", 0.0085, 0.8447, 0.6914], ["O", 0.877, 0.6675, 0.6657], ["O", 0.6448, 0.7968, 0.9591], ["O", 0.9724, 0.4593, 0.663], ["O", 0.0036, 0.7271, 0.7212], ["Ti", 0.7291, 0.3791, 0.8045], ["N", 0.6994, 0.2179, 0.7451], ["N", 0.4829, 0.0458, 0.8544], ["O", 0.6712, 0.4593, 0.7105], ["O", 0.3815, 0.7014, 0.6646], ["O", 0.3332, 0.3193, 0.7125], ["O", 0.0869, 0.6683, 0.9059], ["O", 0.8616, 0.8647, 0.7134], ["O", 0.4832, 0.6633, 0.9137], ["Ti", 0.5763, 0.4542, 0.8526], ["O", 0.7852, 0.871, 0.9062], ["O", 0.3824, 0.6602, 0.7488], ["O", 0.1681, 0.866, 0.6666], ["N", 0.4989, 0.5487, 0.8301], ["O", 0.9892, 0.4966, 0.9588], ["O", 0.3862, 0.8773, 0.7127], ["Ti", 0.751, 0.4025, 0.7395], ["O", 0.8871, 0.4237, 0.7126], ["Ti", 0.538, 0.5051, 0.7855], ["Ti", 0.933, 0.5876, 0.9328], ["Ti", 0.4859, 0.7967, 0.9401], ["O", 0.4119, 0.2883, 0.8565], ["O", 0.4259, 0.8774, 0.9099], ["Ti", 0.0041, 0.6925, 0.7612], ["Ti", 0.4695, 0.002, 0.81], ["O", 0.787, 0.9767, 0.7696], ["O", 0.0841, 0.0696, 0.8053], ["O", 0.0054, 0.1936, 0.9154], ["O", 0.5696, 0.8305, 0.8607], ["O", 0.6295, 0.3072, 0.958], ["O", 0.3155, 0.3278, 0.9115], ["Ti", 0.2205, 0.5169, 0.76], ["Ti", 0.3778, 0.1134, 0.872], ["N", 0.1472, 0.3187, 0.6685], ["Ti", 0.3181, 0.489, 0.94], ["Ti", 0.8192, 0.7633, 0.8765], ["N", 0.8908, 0.7806, 0.7736], ["N", 0.1722, 0.4968, 0.8077], ["O", 0.9926, 0.1544, 0.71], ["N", 0.6369, 0.5889, 0.885]]}, "definitions": "The barrier for holes is the channel's valence edge less the insulator's, and that for electrons is the insulator's conduction edge less the channel's. By our own rule, the glass's valence edge passes over one filled level for every 20 anions, which in oxides usually puts it 0.2 to 0.7 eV under the highest, and with nitrogen can put it further. Its conduction edge passes over up to as many empty levels that are spread over fewer than ten atoms.", "run_times": ["r²SCAN and HSE06 on the channel's crystal (4 atoms): 11 s on 16 vCPUs (Intel Xeon).", "melt, quench and vibrations of the glass with PET-MAD, 6 runs (107 atoms): 1,959 to 2,448 s each on 4 vCPUs (AMD EPYC).", "r²SCAN relaxation of the glass in the DFT code, 6 runs (107 atoms): 174 to 356 s each on 16 vCPUs (AMD EPYC).", "levels of the glass in the DFT code, once with HSE06 and twice with dielectric-dependent PBE0, 6 runs (107 atoms): 289 to 565 s each on 16 vCPUs (AMD EPYC).", "melt and quench of the insulator on the channel with PET-MAD, 10 runs (291 atoms): 751 to 1,972 s each on 16 vCPUs (AMD EPYC, Intel Xeon).", "r²SCAN relaxation of the stack in the DFT code, 10 runs (381 atoms): 341 to 791 s each on 16 vCPUs (AMD EPYC)."]}